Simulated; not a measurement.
{"formula": "Hf2NbIn", "space_group": "P4/mmm", "property": "electric field gradients and quadrupole couplings", "method": {"name": "r²SCAN", "program": "dft", "known_error": "In our tests on 74 crystals, 83 quadrupole couplings of various elements lay typically 10% from the measured ones, and within 25% four times in five, though small ones can be far off."}, "notes": ["The gradients are for atoms at rest. Vzz is the tensor's principal value of largest size. A coupling is the size of eQVzz/h, for the isotope's tabulated quadrupole moment Q (Stone, IAEA, INDC(NDS)-0833, 2021).", "Spin–orbit coupling is left out, which can move the gradients at and beside Hf and In. In our tests it moved some heavy elements' by next to nothing, and Bi's in Bi₂Se₃ by over half."], "caution": "Some of these results are doubtful; see the notes after them.", "structure": {"cell": {"a": 3.517, "c": 6.753}, "sites": [["Hf", "2g", 0, 0, 0.231], ["Nb", "1c", 0.5, 0.5, 0], ["In", "1d", 0.5, 0.5, 0.5]], "relaxed_in": "r²SCAN", "starting_structure": "a calculated one from the Open Quantum Materials Database"}, "values": {"sites": {"Hf": {"Vzz_1e21_V_per_m2": 2.42, "asymmetry": 0.0, "isotope": "177Hf", "quadrupole_coupling_size_MHz": 197, "highest_NQR_line_MHz": 42.3}, "Nb": {"Vzz_1e21_V_per_m2": 11.3, "asymmetry": 0.0, "isotope": "93Nb", "quadrupole_coupling_size_MHz": 87.4, "highest_NQR_line_MHz": 14.6}, "In": {"Vzz_1e21_V_per_m2": -6.95, "asymmetry": 0.0, "Vzz_axis": "along c (towards a neighbouring Nb)", "isotope": "115In", "quadrupole_coupling_size_MHz": 130, "highest_NQR_line_MHz": 21.6}}}, "ground_state": {"method": "r²SCAN", "program": "dft", "energy_above_hull_meV_per_atom": 0, "magnetic_order": "none"}, "notes_on_the_results": {"notes": ["By Löwdin's projections, In's p orbital along the axis of Vzz holds 0.90 electrons, and the two across it 0.81 each on average. These counts move charge from anions to cations, so they compare only between sites with like neighbours, and to about 0.03 electron. In our tests an imbalance of under 0.2 electron followed the gradient poorly.", "At Hf and Nb, a coarser mesh of k-points may change the gradient by up to a quarter, or by 0.04 × 10²¹ V/m² where it is small."]}, "run_times": {"this_property": ["r²SCAN single point with electric field gradients (4 atoms, 12,288 k-points): 20 s on 16 vCPUs (AMD EPYC).", "r²SCAN single point with electric field gradients (4 atoms, 4,624 k-points): 28 s on 4 vCPUs (AMD EPYC).", "r²SCAN single point (4 atoms, 2,560 k-points): 25 s on 4 vCPUs (AMD EPYC).", "Together these used 8.9 vCPU-minutes."]}}